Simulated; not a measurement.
{"step": "HCOOH* → COOH* + H*", "covered_by": "Br*, 7 in the cell, or 6.3 a nm²", "face": "Mo(321)", "about": "Part of a network of reactions for the thermal atomic layer deposition of Mo on itself. The slab was cut from the crystal at rev-vdW-DF2's lattice (a = 3.149 Å), and is 8.2 Å thick, with its lowest 45% of atoms held. It has narrow (110) terraces, between close-packed steps. In rev-vdW-DF2's tests of this slab with Cl, CO and an adatom, a finer k-mesh than the energies' moved an energy of adsorption by up to 0.02 eV (0.9%), a wider cell (where the site was the same) by 0.010 eV (0.5%), and more held layers by 0.007 eV (0.4%), where the percentages are of those energies' mean size.", "method": "Plane-wave PAW DFT in our DFT code. rev-vdW-DF2 made the structures and vibrations, from starts that learned potentials proposed, and r²SCAN+rVV10, optB88-vdW and RPBE are single points on those structures. optB88-vdW is close kin to rev-vdW-DF2, so their agreement shows little. RPBE has no dispersion, so it binds large fragments too weakly, to the slab and to each other. A star marks what is adsorbed. Energies are electronic, with no zero-point energy unless they say so. PET-MAD ran with D3 dispersion. The slab is Mo66, with its lowest 30 atoms held, in a cell of 1.11 nm² by 25 Å, with a dipole correction. Its k-mesh is 2×2 shifted for structures and 3×3 for energies, which are extrapolated from a Gaussian smearing of 0.2 eV. Each energy had a search for lower electronic states. rev-vdW-DF2's also tested for a magnet, and the other methods have spin only where it found one. In a bond or a structure the slab's atoms are marked (s) and the layer's (l), and z is from the slab's highest atom under the layer alone. Atoms count as bonded within 1.22 times the sum of their covalent radii plus 0.1 Å, and hollows of different stacking aren't told apart. Wavenumbers are with the slab held still, so by the reduced mass the stretch of a bond to one of its atoms is too low, by up to about half where that atom is much the lighter. The layer is held still too, so the stretch of a heavy atom's bond to one of its light atoms can be several times too low. The layer's copies are spectators, and whatever the equation names is added to them. Every structure has that same count, which stay whole on the slab but are arranged anew, and its energy is taken against the layer alone, as its own search arranged it, which needn't be the lowest way. What is added can squeeze the spectators into the rest of a small cell, which can cost more than on a wide face at this coverage. Only a metal atom that is added, bare or in a complex, may bond to spectators, and not if one of its ligands is their like. Any other bond to one counts as another species, and so as another step. Whether such a layer would form, or last at a process's temperature, isn't tested here. Each reactant and product is at its lowest found, in a cell of its own with the whole layer.", "the_layer_alone_in_rev-vdW-DF2": {"copies_by_their_bonds": {"Br to 3 Mo": 4, "Br to 2 Mo": 3}}, "search": "The learned potential PET-MAD began 18 scans and 40 guesses with the bonds half made, tried tops in 64 further arrangements of the spectators, and refined the lowest. DFT tried 3 of its lowest paths, and a lower one may exist. Moves between sites, of the spectators too, are taken to be faster than the step.", "known_errors": ["Against 15 barriers of small molecules on Ru, Rh, Ir and NiAl, derived from measurements (three are those of functionals that match molecular beams, one of them RPBE), the mean absolute error was 0.41 eV (46% of the mean size) in rev-vdW-DF2, 0.50 (55%) in r²SCAN+rVV10, 0.35 (39%) in optB88-vdW and 0.16 (18%) in RPBE. On average rev-vdW-DF2 put the 7 from the gas 0.56 eV (77%) too low, the 5 splittings on the surface 0.29 eV (31%) too low and the 3 recombinations 0.28 eV (22%) too high. In rev-vdW-DF2, 29 differences between them of over 0.2 eV (0.87 on average) were 58% off, and 86% had the right sign. So rev-vdW-DF2 missed our pass mark (0.2 eV and 25%, with differences under 50% off and 85% right in sign). RPBE met it. Trends between faces are barely tested. No measured case had a halogen, a precursor or a large ligand, or was on Mo or a silicide.", "That check is of clean faces. Among spectators only two values were checked, water's binding among O on Ru and CO's barrier to burning among O on Rh (with 0.44 of a layer, against the measured 0.5), and the mean absolute error was 0.18 eV (20% of the mean size) in rev-vdW-DF2, 0.33 (37%) in r²SCAN+rVV10, 0.18 (21%) in optB88-vdW and 0.27 (30%) in RPBE. These are too few for a pass.", "A lower arrangement may exist. A fragment that is no step's reactant has seldom had such a start.", "Of 161 random states and tops on covered faces, a search twice as long from another seed found one lower by over 0.1 eV for 29 (18%), by 1.12 eV at most, and only a higher one for 25. It found one for 1 of the 2 that had none.", "In 14 random cases with no spin in the narrower cells, VASP's r²SCAN+rVV10 gave the saddles' heights over their two ends within 0.008 eV of this program's on average (1.0% of their mean size), and 0.04 eV at worst."], "outcome": "The top is a saddle that was converged on DFT's forces, with a negative curvature along its mode. DFT relaxations from its two sides gave the structures before and after it. Those could stop at 0.05 eV/Å, so either may be a shelf and no true minimum.", "top_above_the_reactants_eV": {"covered": {"rev-vdW-DF2": 0.37, "r²SCAN+rVV10": 0.46, "optB88-vdW": 0.42, "RPBE": 0.19, "range": "0.27 eV, 75% of their mean size (0.09 eV without RPBE)"}, "clean": {"rev-vdW-DF2": 0.31, "r²SCAN+rVV10": 0.3, "optB88-vdW": 0.37, "RPBE": 0.45}}, "top_above_the_free_molecule_eV": {"covered": {"rev-vdW-DF2": -0.53, "r²SCAN+rVV10": -0.75, "optB88-vdW": -0.45, "RPBE": 0.62, "range": "1.37 eV, 233% of their mean size (0.30 eV without RPBE)", "signs": "differ, but only by RPBE's"}, "clean": {"rev-vdW-DF2": -1.45, "r²SCAN+rVV10": -1.75, "optB88-vdW": -1.39, "RPBE": -0.62}}, "top_above_the_products_eV": {"covered": {"rev-vdW-DF2": 0.97, "r²SCAN+rVV10": 1.08, "optB88-vdW": 0.98, "RPBE": 0.92, "range": "0.16 eV, 16% of their mean size (0.11 eV without RPBE)"}, "clean": {"rev-vdW-DF2": 0.91, "r²SCAN+rVV10": 0.98, "optB88-vdW": 0.95, "RPBE": 0.98}}, "reaction_energy_eV": {"covered": {"rev-vdW-DF2": -0.6, "r²SCAN+rVV10": -0.62, "optB88-vdW": -0.55, "RPBE": -0.73, "range": "0.18 eV, 29% of their mean size (0.07 eV without RPBE)", "signs": "agree"}, "clean": {"rev-vdW-DF2": -0.6, "r²SCAN+rVV10": -0.69, "optB88-vdW": -0.58, "RPBE": -0.54}}, "rise_of_the_top_from_the_clean_face_eV": {"rev-vdW-DF2": 0.92, "r²SCAN+rVV10": 1.0, "optB88-vdW": 0.95, "RPBE": 1.23, "range": "0.31 eV, 30% of their mean size (0.08 eV without RPBE)", "signs": "agree"}, "rates": {"about": "By transition-state theory, at kT/h over the highest in free energy of the top and the two sides, with no tunnelling, diffusion or count of equivalent paths. Where two fragments meet, a constant is per site, and is to be multiplied by both coverages. The adsorbate's atoms vibrate harmonically on a rigid slab, with imaginary modes and those under 50 cm⁻¹ raised to that, which understates the entropy of what is loosely bound. They leave out the layer's own vibrations and the entropy of its arrangements.", "°C": [200, 300, 400], "forward": {"rev-vdW-DF2_zero_point_change_to_the_top_eV": -0.06, "rev-vdW-DF2_prefactor_over_the_top_at_300_°C_per_s": "3.6e+12", "log10_rate_constant_per_s": {"rev-vdW-DF2": [9.2, 9.8, 10.2], "r²SCAN+rVV10": [8.3, 9.1, 9.6], "optB88-vdW": [8.7, 9.4, 9.9], "RPBE": [11.1, 11.4, 11.6], "range": [2.8, 2.3, 2.0], "range_without_RPBE": [0.9, 0.7, 0.6]}}, "backward": {"rev-vdW-DF2_zero_point_change_to_the_top_eV": 0.01, "rev-vdW-DF2_prefactor_over_the_top_at_300_°C_per_s": "3.4e+12", "log10_rate_constant_per_s": {"rev-vdW-DF2": [2.1, 3.9, 5.2], "r²SCAN+rVV10": [0.9, 2.9, 4.4], "optB88-vdW": [2.0, 3.8, 5.1], "RPBE": [2.5, 4.3, 5.5], "range": [1.6, 1.4, 1.1], "range_without_RPBE": [1.2, 1.0, 0.8]}}, "from_the_gas": {"about": "Of an ideal gas that is trapped at every collision, and then either leaves or takes this step, on 15 sites a nm². It assumes a free way to where the path begins, which may be a ready hole in the layer, so the real chance may be orders of magnitude lower.", "collisions_per_site_and_s_at_10_Pa": [12000.0, 11000.0, 10000.0], "log10_chance_per_collision_if_the_way_in_is_free": {"rev-vdW-DF2": [-0.1, -0.5, -1.0], "r²SCAN+rVV10": [0.0, 0.0, -0.1], "optB88-vdW": [-0.4, -1.1, -1.6], "RPBE": [-11.5, -10.4, -9.6], "range": [11.5, 10.4, 9.5], "range_without_RPBE": [0.4, 1.1, 1.5]}}}, "in_rev-vdW-DF2": {"apart": {"HCOOH*": "O to 3 Mo; C to 2 Mo; O to 1 Mo", "H*": "H to 3 Mo", "COOH*": "O to 2 Mo; C to 2 Mo"}, "along_the_path": {"before": {"eV_against_the_top_on_the_structures_mesh": 0.0, "parting_C2–H3_Å": 1.21, "bonded": "O to 2 Mo; C to 2 Mo; H to 1 Mo"}, "top": {"eV_against_the_top_on_the_structures_mesh": 0.0, "parting_C2–H3_Å": 1.28, "bonded": "O to 2 Mo; C to 2 Mo; H to 1 Mo"}, "after": {"eV_against_the_top_on_the_structures_mesh": -0.8, "parting_C2–H3_Å": 2.55, "bonded": "O to 2 Mo; C to 3 Mo; H to 3 Mo"}}, "at_the_top": {"bonds_to_the_slab_Å": {"O1–Mo(s)": [2.15, 2.16], "C2–Mo(s)": [2.25, 2.43], "H3–Mo(s)": [1.93]}, "own_bonds_Å": {"O1–C2": 1.35, "C2–H3": 1.28, "C2–O4": 1.34, "O4–H5": 0.99}, "bader_charge_e": -0.75, "bader_charges_e": {"O1": -1.09, "C2": 0.89, "H3": -0.06, "O4": -1.07, "H5": 0.57}, "work_function_eV": {"the_layer_alone": 4.72, "with_it": 4.91}, "wavenumbers_cm-1": "50i 185 241 310 368 467 539 623 859 959 1144 1178 1290 1516 3375", "to_the_nearest_spectators_Å": ["H5–Br(l) 2.25", "O1–Br(l) 3.00", "O1–Br(l) 3.16"], "structure_Å": "O1 0.00 0.00 1.57; C2 -1.20 -0.58 1.35; H3 -1.04 -1.76 0.86; O4 -1.92 -0.63 2.48; H5 -2.82 -0.98 2.27; Mo(s) -0.63 1.38 0.03; Mo(s) 1.37 -0.60 0.03; Mo(s) -1.57 -1.01 -0.84; Br(l) -4.69 -0.71 1.05; Br(l) 2.26 -1.86 2.23; Br(l) -1.22 2.87 2.10"}}, "notes": ["In RPBE the reactant lies above the free molecule at this structure, so barriers and rates from that state mean little there."], "doubts": ["The barrier to getting through the layer from the gas has no estimate here, and may be what limits this step."], "run_times": ["a search for a fragment's layers with the learned potential PET-MAD (80 atoms): 1,200 s on 16 vCPUs (AMD EPYC).", "anneals by molecular dynamics, and relaxations with a learned potential, and not DFT (73 atoms): 96 s on one shared H100.", "relaxations with a learned potential, and not DFT (73 atoms): 1 s on one shared H100.", "rev-vdW-DF2 relaxation of a slab in our DFT code, 5 runs (73 atoms): 66 to 90 s each on 16 vCPUs (AMD EPYC).", "rev-vdW-DF2 single point on a slab in our DFT code, with a search for lower electronic states, 3 runs (73 to 78 atoms): 28 to 418 s each on 16 vCPUs (AMD EPYC).", "a search for a fragment's poses with the learned potential PET-MAD (71 atoms): 361 s on 16 vCPUs (Intel Xeon).", "a search for a step's saddles with the learned potential PET-MAD, 2 runs (71 to 78 atoms): 384 to 663 s each on 16 vCPUs (AMD EPYC).", "a search for a fragment's poses among spectators with the learned potential PET-MAD (78 atoms): 412 s on 16 vCPUs (AMD EPYC).", "rev-vdW-DF2 search for a saddle and its ends in our DFT code, with the learned potential PET-MAD choosing the steps (78 atoms): 660 s on 16 vCPUs (AMD EPYC).", "r²SCAN+rVV10 single point on a slab in our DFT code, with a search for lower electronic states, 2 runs (73 to 78 atoms): 178 to 270 s each on 16 vCPUs (AMD EPYC, Intel Xeon).", "optB88-vdW single point on a slab in our DFT code, with a search for lower electronic states, 2 runs (73 to 78 atoms): 58 s each on 16 vCPUs (AMD EPYC).", "RPBE single point on a slab in our DFT code, with a search for lower electronic states, 2 runs (73 to 78 atoms): 41 to 48 s each on 16 vCPUs (AMD EPYC).", "rev-vdW-DF2 force constants of an adsorbate by finite differences in our DFT code (78 atoms): 473 s on 16 vCPUs (AMD EPYC)."]}